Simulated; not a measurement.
{"formula": "Ba9La3Mg5Nb7O36", "space_group": "Pmm2", "property": "Bader charges", "method": {"name": "r²SCAN, with Bader's analysis of the density", "program": "our DFT code", "known_error": "In our tests on over 100 crystals, our DFT code's and VASP's mean charges of an element differed by 0.01 e in the median, and by about 0.3 e at most, in perchlorates, where our DFT code's match a calculation with all the electrons."}, "notes": ["Sites are numbered by element in the order of the structure's list, and are given only where an element's atoms differ by 0.05 e or more.", "A Bader charge is not an oxidation state: in a salt it's usually smaller, and in an alloy it also counts how the atoms share the space.", "Our own script averages the atoms' charges, and gives any maximum of the density on a bond between two like atoms of a non-metal or metalloid to those atoms.", "The remaining notes are on the crystal's structure and ground state.", "In a wide-gap oxide of Ti, V, Nb, Ta, Mo or W, the gap in r²SCAN is typically 0 to 15% below the measured edge of absorption, by our tests."], "structure": {"cell": {"a": 5.739, "b": 17.239, "c": 8.179}, "sites": [["Ba", "1a", 0, 0, 0.005], ["Ba", "1a", 0, 0, 0.4915], ["Ba", "1d", 0.5, 0.5, 0.0001], ["Ba", "2g", 0, 0.3372, 0.5004], ["Ba", "2h", 0.5, 0.1706, 0.49], ["Ba", "2h", 0.5, 0.1705, 0.0042], ["La", "1d", 0.5, 0.5, 0.5386], ["La", "2g", 0, 0.3297, 0.0346], ["Mg", "1b", 0, 0.5, 0.2473], ["Mg", "2g", 0, 0.1654, 0.2507], ["Mg", "2h", 0.5, 0.3347, 0.7507], ["Nb", "1b", 0, 0.5, 0.7508], ["Nb", "1c", 0.5, 0, 0.2438], ["Nb", "1c", 0.5, 0, 0.7456], ["Nb", "2g", 0, 0.1748, 0.7492], ["Nb", "2h", 0.5, 0.3374, 0.247], ["O", "1b", 0, 0.5, 0.4989], ["O", "1b", 0, 0.5, 0.9861], ["O", "1c", 0.5, 0, 0.5054], ["O", "1c", 0.5, 0, 0.9986], ["O", "2g", 0, 0.1648, 0.5111], ["O", "2g", 0, 0.1699, 0.9907], ["O", "2h", 0.5, 0.334, 1.0008], ["O", "2h", 0.5, 0.3412, 0.4863], ["O", "4i", 0.246, 0.4134, 0.2316], ["O", "4i", 0.2435, 0.2494, 0.7501], ["O", "4i", 0.2473, 0.2558, 0.2378], ["O", "4i", 0.255, 0.0814, 0.7524], ["O", "4i", 0.2522, 0.4213, 0.7356], ["O", "4i", 0.2594, 0.0808, 0.2516]], "relaxed_in": "r²SCAN", "starting_structure": "a calculated one from the Alexandria database"}, "values": {"mean_charges_e": {"Ba": 1.58, "La": 2.17, "Mg": 1.76, "Nb": 2.82, "O": -1.37}, "charges_of_unlike_sites_e": {"O1": -1.43, "O2": -1.35, "O3": -1.32, "O4": -1.33, "O5": -1.37, "O6": -1.38, "O7": -1.41, "O8": -1.37, "O9": -1.37, "O10": -1.33, "O11": -1.4, "O12": -1.33, "O13": -1.39, "O14": -1.38}, "mean_basin_volumes_Å3": {"Ba": 21.3, "La": 19.2, "Mg": 4.6, "Nb": 8.8, "O": 13.2}}, "ground_state": {"method": "r²SCAN", "program": "our DFT code", "energy_above_hull_meV_per_atom": 30, "magnetic_order": "none"}, "run_times": {"this_property": ["Our DFT code, r²SCAN single point with Bader charges (60 atoms, 60 k-points): 95 s on 16 vCPUs (Intel Xeon)."]}}